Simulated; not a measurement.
{"formula": "InGeF3", "space_group": "P2_1/m", "property": "effective masses", "method": {"name": "r²SCAN+rVV10 without spin–orbit coupling or phonons, as the bare bands' conductivity masses, averaged over each edge's carriers at 300 K", "program": "The DFT code and BoltzTraP2 26.3.1", "known_error": "In our tests against HSE06 with spin–orbit coupling, r²SCAN's mean masses were 8% off for the electrons of 12 semiconductors and 13% off for the holes of nine, which were mostly too light."}, "notes": ["A carrier's mass is the harmonic mean over directions.", "The distance to the next band is the least at one k-point, among the states within 0.1 eV of the edge.", "Coordinates of k are in the reciprocal axes of the conventional cell.", "The remaining notes are on the crystal's structure and ground state.", "The gap of a halide in r²SCAN+rVV10 is typically 25 to 35% too narrow, by our tests."], "caution": "The crystal's structure or ground state is in some doubt; see the notes after the results.", "structure": {"cell": {"a": 4.661, "b": 5.807, "c": 7.015, "beta": 107.32}, "sites": [["In", "2e", 0.1203, 0.25, 0.3048], ["Ge", "2e", 0.4603, 0.25, 0.8346], ["F", "2e", 0.8069, 0.25, 0.7633], ["F", "4f", 0.2984, 0.0286, 0.6392]], "relaxed_in": "r²SCAN+rVV10", "starting_structure": "a calculated one from the Alexandria database"}, "values": {"electron_mass_mₑ": 0.86, "electron_masses_by_direction_mₑ": {"along b": 0.43, "at 18° from the normal to the ab plane": 1.3, "at 18° from a": 2.8}, "electron_density_of_states_mass_mₑ": 1.1, "effective_density_of_conduction_states_at_300_K_per_cm3": 3e+19, "conduction_bottom_at": "Γ", "distance_to_the_next_conduction_band_eV": 0.79, "hole_mass_mₑ": 1.6, "hole_masses_by_direction_mₑ": {"normal to the ab plane": 1.0, "along b": 1.4, "along a": 4.5}, "hole_density_of_states_mass_mₑ": 3.4, "effective_density_of_valence_states_at_300_K_per_cm3": 1.6e+20, "valence_top_at": "near k = (0, 0.47, 0)", "distance_to_the_next_valence_band_eV": 0.0}, "ground_state": {"method": "r²SCAN+rVV10", "program": "dft", "energy_above_hull_meV_per_atom": 207, "magnetic_order": "none"}, "notes_on_the_results": {"notes": ["The remaining notes are on the crystal's structure and ground state.", "The crystal's relaxation moved far from the starting structure."]}, "run_times": {"this_property": ["r²SCAN+rVV10 single point with band energies, 5 runs (10 atoms, 48 k-points): from 7 s (bands at 84 k-points) to 12 s (bands at 291 k-points) on 16 vCPUs (AMD EPYC), summing to 45 s.", "r²SCAN+rVV10 single point with band energies (10 atoms, 48 k-points, bands at 1 k-point): 8 s on 4 vCPUs (AMD EPYC).", "BoltzTraP2, band interpolation and Boltzmann transport (10 atoms, 4 bands, 589 irreducible k-points): 6 s on 4 vCPUs (AMD EPYC).", "Together these used 13 vCPU-minutes."]}}